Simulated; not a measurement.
{"formula": "Ca4PdPt", "space_group": "P4/mmm", "property": "relaxed structure and formation energy", "method": {"name": "r²SCAN", "program": "our DFT code", "known_error": "On alloys and other crystals with few anions or none in our tests, it missed measured formation enthalpies by 0.05 eV per atom and volumes by 1.5% on average. Its competing phases and elements may have used any of our builds. Put on one zero, their energies agreed within 0.13 meV per atom in nine of ten, but about one magnetic run in fifty ended in another state."}, "notes": ["A learned potential took the relaxation's first steps, and DFT finished it. No distortion of lower symmetry was looked for, except any that an order of spins or orbitals brings, so the crystal may be unstable against one.", "The values with spin–orbit coupling rest on a further run, with no atom moved. All the others leave it out. In our tests on six compounds, our DFT code and VASP differed by 0.01 eV per atom on average in the coupling's effect on the formation energy.", "The hull is built from a list of measured and predicted phases of these elements, in the same method. Most of those were relaxed by a learned potential and then loosely by DFT, which in a few left the potential's cell as it was.", "In our tests the cohesive energies of 22 transition metals missed by 0.4 eV per atom on average, and a compound carries its elements' errors in proportion.", "The states at the Fermi level are averaged over about 0.1 eV.", "The formation energy is relative to fcc Ca, fcc Pd (ferromagnetic in r²SCAN, unlike the real metal; the moments lower that metal by about 10 meV per Pd atom) and fcc Pt.", "Our list of phases has no other structure of this formula, so none was compared."], "structure": {"cell": {"a": 4.935, "c": 6.986}, "sites": [["Ca", "4i", 0, 0.5, 0.253], ["Pd", "1a", 0, 0, 0], ["Pt", "1d", 0.5, 0.5, 0.5]], "relaxed_in": "r²SCAN", "before_relaxation": {"source": "a calculated one from the Alexandria database", "space_group": "P4/mmm", "cell": {"a": 4.961, "c": 7.044}, "sites": [["Ca", "4i", 0, 0.5, 0.2529], ["Pd", "1a", 0, 0, 0], ["Pt", "1d", 0.5, 0.5, 0.5]]}}, "values": {"formation_energy_eV_per_atom": -0.645, "energy_above_hull_meV_per_atom": 46, "cohesive_energy_eV_per_atom": 3.66, "band_gap_eV": 0.0, "states_at_fermi_level_per_eV_per_atom": 0.28, "unenhanced_sommerfeld_coefficient_mJ_per_K2_per_mol_of_atoms": 0.66, "density_g_per_cm3": 4.51, "volume_Å3_per_atom": 28.36, "magnetic_order": "none", "formation_energy_with_spin_orbit_eV_per_atom": -0.625, "band_gap_with_spin_orbit_eV": 0.0, "states_at_fermi_level_with_spin_orbit_per_eV_per_atom": 0.29, "dimensions_of_bonding": 3, "is_polar": false, "nearest_neighbours_Å": {"Ca–Pt": 3.01, "Ca–Pd": 3.04}, "neighbours": {"Ca": "2 Pt at 3.01 Å, 2 Pd at 3.04 Å and 6 Ca (1 at 3.45, 4 at 3.49 and 1 at 3.53 Å)", "Pd": "8 Ca at 3.04 Å [cube]", "Pt": "8 Ca at 3.01 Å [cube]"}, "lowest_mixture_of_other_formulas": [{"formula": "Ca7Pt3", "space_group": "Pnma", "share_of_atoms": 0.556, "formation_energy_eV_per_atom": -0.769, "structure_is_by_analogy": true}, {"formula": "Ca3Pd2", "space_group": "R-3", "share_of_atoms": 0.333, "formation_energy_eV_per_atom": -0.621, "structure_is_from": "the Materials Project"}, {"formula": "Ca7Pd3", "space_group": "Pnma", "share_of_atoms": 0.111, "formation_energy_eV_per_atom": -0.503, "structure_is_by_analogy": true}], "energy_above_that_mixture_meV_per_atom": 46}, "notes_on_the_results": {"notes": ["No lower state came from starting with parallel spins.", "Its electrons could fill whole bands, but these overlap the next by at least 0.87 eV."]}, "run_times": {"relaxation_and_ground_state": ["The learned potential PET-MAD, first guess at the structure, which DFT may not use (6 atoms): 12 s on 4 vCPUs (AMD EPYC).", "Our DFT code, r²SCAN single point, 5 runs (6 atoms): from 7 s (245 k-points, light settings) to 14 s (490 k-points) on 4 vCPUs (AMD EPYC), summing to 54 s.", "Our DFT code, r²SCAN relaxation (6 atoms, 216 k-points, 4 steps): 13 s on 4 vCPUs (AMD EPYC).", "Our DFT code, r²SCAN single point with band energies (6 atoms, 256 k-points, bands at 144 k-points): 21 s on 4 vCPUs (AMD EPYC).", "Our DFT code, r²SCAN single point with density of states (6 atoms, 108 k-points, 864-point k-mesh for the density of states): 12 s on 4 vCPUs (AMD EPYC).", "Our DFT code, r²SCAN+SOC single point with density of states (6 atoms, 108 k-points, 864-point k-mesh for the density of states): 13 s on 16 vCPUs (AMD EPYC).", "Together these used 11 vCPU-minutes."]}}